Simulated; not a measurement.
{"formula": "HoIBr2", "space_group": "C2/m", "property": "band gap", "method": {"name": "HSE06, without phonons or spin–orbit coupling, but for the values that name the coupling", "program": "our DFT code"}, "notes": ["HSE06's band edges were sought on its k-mesh, at points where the ground state's bands lie at or near their edges, and where its own levels pointed to a narrower gap. So a place that symmetry doesn't fix is usually taken from those bands, and is only rough.", "Real 4f levels can lie within the gap, and absorb light below it.", "Coordinates of k are in the reciprocal axes of the conventional cell.", "The remaining notes are on the crystal's structure and ground state.", "Ho is calculated as trivalent, with its 4f electrons held in the core, so their moment and levels are left out. Its PAW file is pslibrary's, regenerated with an added f projector that was set by agreement with VASP.", "The ground state's values with spin–orbit coupling are our DFT code's without it, plus the changes that VASP finds in r²SCAN, since our DFT code can't add it with our PAW files that hold 4f electrons in the core."], "caution": "The crystal's structure or ground state is in some doubt; see the notes after the results.", "values": {"band_gap_eV": 4.2, "gap_type": "indirect", "valence_top_at": "Γ", "conduction_bottom_at": "zone-boundary point k = (0, 1, 0)", "least_direct_gap_eV": 4.45, "least_direct_gap_at": "near k = (0.08, 1, 0.01)", "band_gap_with_spin_orbit_eV": 3.95, "least_direct_gap_with_spin_orbit_eV": 4.33}, "structure": {"cell": {"a": 7.016, "b": 12.755, "c": 6.856, "beta": 106.54}, "sites": [["Ho", "4g", 0, 0.1688, 0], ["I", "4i", 0.2353, 0, 0.2681], ["Br", "8j", 0.257, 0.1806, 0.7591]], "relaxed_in": "r²SCAN+rVV10", "starting_structure": "a calculated one, made by putting other elements into a structure from the Materials Project or the Crystallography Open Database and relaxing it with the learned potential PET-OMat"}, "ground_state": {"method": "r²SCAN+rVV10", "program": "our DFT code", "energy_above_hull_meV_per_atom": 2, "band_gap_eV": 3.6, "band_gap_with_spin_orbit_eV": 3.35, "magnetic_order_without_4f_moments": "none"}, "notes_on_the_results": {"notes": ["The gap with spin–orbit coupling is HSE06's, less the 0.25 eV that the coupling takes from the gap in VASP's r²SCAN on this structure. That is only an estimate, and may be too wide, since VASP's band edges weren't searched for. The least direct gap with it is estimated in the same way. The coupling can't be added in our DFT code, since our PAW files with 4f electrons in the core are only scalar-relativistic.", "The remaining notes are on the crystal's structure and ground state.", "The ground state's band edges weren't searched for again with spin–orbit coupling, so its gap with that may be too wide."], "on_the_method": {"known_error": "In our tests on ten ionic halides to which it gave 4 to 6 eV, HSE06 was 1.1 to 2.6 eV narrower than the measured band gap."}}, "run_times": {"this_property": ["Our DFT code, HSE06 single point with band energies (8 atoms, 3×3×3 k-mesh, bands at 8 k-points): 74 s on 16 vCPUs (AMD EPYC)."]}}